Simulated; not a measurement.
{"formula": "Fe3O4", "space_group": "Imma", "property": "band gap and magnetic moments under pressure", "method": {"name": "r²SCAN+U (U = 2.5 eV on Fe), from cells of slightly less and more volume with the shape and atoms relaxed, at 0 K", "program": "dft", "known_error": "In our tests of r²SCAN on nine mostly stiff crystals without moments, the gap's dE/d ln V was on average 1.0 eV from the measured one and its dE/dP 7 meV per GPa, though a soft crystal's error per GPa can be many times that, and those tests say nothing of a magnet's slopes."}, "notes": ["The remaining notes are on the crystal's structure and ground state.", "In our tests on oxides, the gap in r²SCAN with a U missed measured ones by 0.5 eV on average, and was about as often too wide as too narrow.", "r²SCAN+U can choose the wrong magnetic order, or give one to a crystal that really has none.", "With a U, an order of the d orbitals can distort a crystal far more than it really does."], "caution": "Some of these results are doubtful; see the notes after them.", "structure": {"cell": {"a": 5.914, "b": 5.979, "c": 8.506}, "sites": [["Fe", "4a", 0, 0, 0], ["Fe", "4c", 0.25, 0.25, 0.25], ["Fe", "4e", 0, 0.25, 0.6309], ["O", "8h", 0, 0.0041, 0.2382], ["O", "8i", 0.2358, 0.25, 0.9982]], "relaxed_in": "r²SCAN+U (U = 2.5 eV on Fe)", "starting_structure": "a measured one from the Crystallography Open Database"}, "values": {"gap_slope_with_pressure_meV_per_GPa": -11.7, "gap_slope_with_log_volume_eV": 2.22, "least_direct_gap_slope_with_log_volume_eV": 1.98, "log_moment_slope_with_log_volume": 0.13, "hydrostatic_bulk_modulus_GPa": 189}, "measured": ["Measured on Fe3O4 (magnetite (spinel), Fd-3m): bulk modulus 183 GPa (298 K, K' fixed at 4.0).", "Measured on Fe3O4 (spinel, Fd-3m): bulk modulus 184 GPa (powder, 298 K, isothermal, 3rd-order Birch-Murnaghan fit, K' free, high-pressure X-ray diffraction).", "Measured on Fe3O4 (spinel, Fd-3m): bulk modulus 187 GPa (298 K, isothermal, second-order Birch-Murnaghan fit, high-pressure X-ray diffraction)."], "ground_state": {"method": "r²SCAN+U", "program": "dft", "energy_above_hull_meV_per_atom": 0, "band_gap_eV": 0.46, "magnetic_order": "ferrimagnetic"}, "notes_on_the_results": {"notes": ["With 2% less and more volume (steps of 0.02 in ln V), and the shape and atoms relaxed, in the same magnetic order, the pressure changes by +3.95 and −3.63 GPa, which is a bulk modulus of 189 GPa. Each 1% of volume changes a by 0.33%, b by 0.33% and c by 0.34%.", "The r²SCAN+U gap changes by −45 meV when squeezed and by +44 meV when stretched, so dE/d ln V is 2.22 eV and dE/dP is −11.7 meV per GPa.", "The least direct gap changes by −40 meV when squeezed and by +40 meV when stretched, so its dE/d ln V is 1.98 eV and its dE/dP is −10.5 meV per GPa.", "The integral of the spin density's size, which is 1.78 μB per atom, changes by −0.27% when squeezed and by +0.26% when stretched, so d ln m/d ln V is 0.13. The net moment doesn't change.", "Its elastic constants didn't settle whether the structure is mechanically stable, and these results are for it with its symmetry kept.", "The remaining notes are on the crystal's structure and ground state.", "The crystal's relaxation began in space group Fd-3m with 14 atoms in the primitive cell, and didn't keep that symmetry."]}, "run_times": {"this_property": ["r²SCAN+U relaxation in a fixed cell, 6 runs (14 atoms, 245 k-points, spin-polarised): from 18 s (1 step) to 7.2 min (4 steps) on 16 vCPUs (AMD EPYC), summing to 12 min.", "r²SCAN+U single point with band energies, 3 runs (14 atoms, 245 k-points, bands at 57 k-points, spin-polarised): 13 to 38 s each on 16 vCPUs (AMD EPYC), summing to 65 s.", "Together these used 3.5 vCPU-hours."]}}